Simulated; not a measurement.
{"formula": "Sn0.119Ge0.881O2", "space_group": "P4_2/mnm", "property": "random alloy", "of": {"alloy": "Sn1-xGexO2", "x": 0.881}, "method": {"name": "r²SCAN on a special quasirandom cell of 126 atoms, at 0 K and without the entropy of mixing; the gap is HSE06's without spin–orbit coupling, self-consistent on one k-point, plus what a dense mesh adds in the end members, and with degenerate band edges averaged", "program": "The DFT code, and icet 4.0 for the arrangement", "known_error": "In our tests on 31 oxides and halides of Zn, Cd, Ga, In, Ge, Sn or Sb, HSE06's gap was nearly always narrower than the measured one, by 0.55 eV on average; in 15 alloys, mostly of tetrahedral semiconductors, its bowing was 0.2 eV off on average."}, "notes": ["In our tests two codes' mixing energies differed by up to 1.3 meV per atom, which here would be 0.04 eV in the interaction parameter.", "The distances are means over each shared site's 6 nearest atoms.", "Our list of phases has no other structure of this formula, so none was compared."], "values": {"band_gap_eV": 3.51, "band_gap_with_spin_orbit_eV": 3.51, "gap_type": "direct", "valence_top_at": "Γ", "conduction_bottom_at": "Γ", "bowing_at_this_x_eV": 1.12, "end_members_gaps_in_this_structure_eV": {"SnO2": 2.84, "GeO2": 3.74}, "mixing_energy_meV_per_atom": 20.6, "interaction_parameter_eV_per_shared_site": 0.588, "formation_energy_eV_per_atom": -1.804, "density_g_per_cm3": 6.33, "volume_Å3_per_atom": 9.63, "volume_above_vegards_law_percent": 0.2, "mean_nearest_neighbour_distances_Å": {"Sn–O": 2.02, "Ge–O": 1.9}}, "structure": {"cell": {"a": 4.454, "c": 2.911}, "sites": [[{"Sn": 0.119, "Ge": 0.881}, "2a", 0, 0, 0], ["O", "4f", 0.3061, 0.3061, 0]], "relaxed_in": "r²SCAN", "starting_structure": "one between the relaxed SnO2 and GeO2, both begun in the structure of SnO2, which is a measured one from the Crystallography Open Database"}, "ground_state": {"method": "r²SCAN", "program": "dft", "energy_above_hull_meV_per_atom": 21}, "notes_on_the_results": {"notes": ["The structure is the supercell's average, in SnO2's symmetry, and the atoms lie up to 0.17 Å from its sites. A learned potential took the relaxation's first steps, and DFT finished it.", "The formation energy is relative to diamond Ge, grey Sn and O₂ molecules."]}, "run_times": {"this_property": ["r²SCAN single point, 7 runs (6 atoms): from 2 s (72 k-points) to 7 s (160 k-points, spin-polarised) on 4 vCPUs, summing to 30 s.", "r²SCAN relaxation, 2 runs (6 atoms, 4 steps): 6 s (175 k-points) and 8 s (160 k-points) on 4 vCPUs.", "r²SCAN relaxation (126 atoms, 2×2×2 k-mesh, 4 steps): 7.1 min on 16 vCPUs (AMD EPYC).", "r²SCAN single point with band energies, 6 runs (6 atoms): from 2 s (160 k-points, bands at 3 k-points) to 4 s (175 k-points, bands at 93 k-points) on 4 vCPUs, summing to 16 s.", "r²SCAN single point with band energies (126 atoms, 1 k-point, bands at 1 k-point): 54 s on 16 vCPUs (AMD EPYC).", "r²SCAN+SOC single point with band energies, 3 runs (6 atoms): from 9 s (21 k-points, bands at 1 k-point) to 10 s (72 k-points, bands at 9 k-points) on 4 vCPUs, summing to 28 s.", "The learned potential PET-MAD, first guess at the structure, which DFT may not use (6 atoms): 22 s on 4 vCPUs (Intel Xeon).", "The learned potential PET-MAD, relaxations of the shaken end members, with the choice of their supercell (126 atoms): 35 s on 4 vCPUs (Intel Xeon).", "HSE06 single point with band energies, 4 runs (6 atoms, bands at 1 k-point): from 12 s (200 k-points) to 17 s (175 k-points) on 16 vCPUs (AMD EPYC), summing to 57 s.", "icet and the learned potential PET-MAD, search for a special quasirandom structure, and its relaxation to start DFT from (126 atoms): 47 s on 4 vCPUs (Intel Xeon).", "HSE06 single point with unfolded bands (126 atoms, 1 k-point, bands at 1 k-point): 15 min on 16 vCPUs (Intel Xeon).", "Together these used 6.7 vCPU-hours.", "Of these, the runs added for a random alloy's supercell used 6.7 vCPU-hours.", "Its runs, timed or not, include those on its pure end members."]}}